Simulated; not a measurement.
{"formula": "Cs4Sb2O5", "space_group": "Cm", "property": "refractive index and optical absorption", "method": {"name": "r²SCAN+rVV10 by independent particles, moved to HSE06's gap, without excitons, local fields, phonons or spin–orbit coupling", "program": "dft", "known_error": "In our tests on 54 crystals with direct gaps over 1.2 eV, it missed the refractive index measured below the gap by 3% on average, while Abbe numbers were about a quarter too high, and absorption near the edge was often only half the measured."}, "notes": ["If p, d or f levels of Sb form a band edge, spin–orbit coupling mixes them, which can brighten a weak or forbidden transition, though not one that parity forbids, and can shrink the spread between polarisations.", "The onsets share the error of HSE06's gap. In our tests on 31 oxides and halides of Zn, Cd, Ga, In, Ge, Sn or Sb, HSE06's gap was nearly always narrower than the measured one, by 0.55 eV on average.", "The remaining notes are on the crystal's structure and ground state.", "A real form can lie above another if it is made at high pressure or temperature. DFT can also misrank two forms, as r²SCAN puts rutile above anatase, and hcp Co above bcc.", "The gap in r²SCAN+rVV10 is typically 20 to 30% too narrow, by our tests."], "caution": "The crystal's structure or ground state is in some doubt; see the notes after the results.", "structure": {"cell": {"a": 10.508, "b": 6.895, "c": 8.115, "beta": 99.52}, "sites": [["Cs", "2a", 0, 0, 0], ["Cs", "2a", 0.0089, 0, 0.5127], ["Cs", "2a", 0.3316, 0, 0.3497], ["Cs", "2a", 0.6623, 0, 0.6506], ["Sb", "2a", 0.3585, 0, 0.8399], ["Sb", "2a", 0.6562, 0, 0.1825], ["O", "2a", 0.5419, 0, 0.9602], ["O", "4b", 0.0861, 0.2854, 0.287], ["O", "4b", 0.378, 0.2131, 0.6957]], "relaxed_in": "r²SCAN+rVV10", "starting_structure": "a calculated one from the Materials Project"}, "values": {"refractive_index_at_long_wavelengths": 1.83, "electronic_permittivity": 3.35, "refractive_index_at_589_nm": 1.89, "refractive_index_at_589_nm_by_polarisation": {"at 19° from a": 1.84, "along b": 1.91, "at 29° from c": 1.91}, "birefringence_at_long_wavelengths": 0.056, "birefringence_at_589_nm": 0.068, "abbe_number": 20, "onset_of_direct_absorption_at_1_per_μm_eV": 3.83, "onset_above_band_gap_eV": 0.03, "onset_of_direct_absorption_at_10_per_μm_eV": 3.99, "direct_absorption_at_589_nm_per_μm": 0, "efficiency_of_an_ideal_solar_cell_0.5_μm_thick_by_direct_absorption_percent": 0.2}, "ground_state": {"method": "r²SCAN+rVV10", "program": "dft", "energy_above_hull_meV_per_atom": 11, "magnetic_order": "none"}, "notes_on_the_results": {"notes": ["Every transition is moved up by 0.73 eV, which makes the least direct gap 3.80 eV, as in HSE06. That is also its band gap.", "The transition across r²SCAN+rVV10's least direct gap, at Γ, is weak: its Kane energy 2|p|²/m is 0.74 eV, as a mean over polarisations. The first transition at that point whose mean Kane energy is 1 eV or more lies 3.04 eV higher.", "Some polarisation reaches 1 per μm at 3.80 eV, and at 3.95 eV all of them do, a spread of 0.15 eV. The first polarisation lies at 31° from c and the last at 25° from a, 86° apart.", "Up to 11 eV, the mean ε₂, smoothed, has peaks of 2.1 at 5.1 eV, 2.8 at 7.4 eV and 3.3 at 8.2 eV.", "The remaining notes are on the crystal's structure and ground state.", "The crystal lies 11 meV per atom above another structure of this formula, one built by analogy with a form of Rb₄Sb₂O₅, in space group Pnma."]}, "run_times": {"this_property": ["HSE06 single point with band energies (11 atoms, 18 k-points, bands at 7 k-points): 33 s on 16 vCPUs (AMD EPYC).", "r²SCAN+rVV10 single point with independent-particle optics, 2 runs (11 atoms, 72 k-points): 46 s (1 k-point for the optics, 24 empty bands) and 3.7 min (53 empty bands) on 4 vCPUs (AMD EPYC).", "Together these used 27 vCPU-minutes."]}}